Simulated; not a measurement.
{"formula": "AgBiNpS4", "space_group": "Imma", "property": "effective masses", "method": {"name": "r²SCAN+rVV10 without spin–orbit coupling or phonons, as the bare bands' conductivity masses, averaged over each edge's carriers at 300 K", "program": "The DFT code and BoltzTraP2 26.3.1", "known_error": "We have no test on magnets or on bands as narrow as its electrons', whose masses depend strongly on the functional, and whose real carriers often hop as small polarons."}, "notes": ["A carrier's mass is the harmonic mean over directions.", "The distance to the next band is the least at one k-point, among the states within 0.1 eV of the edge.", "The masses are averaged over magnetic domains.", "The moments are held in their order, which a real crystal may have lost at 300 K. Another order, even of nearly the same energy, can halve or double a heavy mass.", "In reality an actinide's 5f bands are much changed by spin–orbit coupling and by correlation, which are left out, so the figures for any edge that is made of them are only a rough guide.", "The remaining notes are on the crystal's structure and ground state.", "A partly filled 5f shell has several states in r²SCAN, and a calculation can end in one that is up to 0.1 eV per atom above the lowest, with another gap and another ranking of the magnetic orders.", "The ground state's moments on neptunium are the spins alone, without the orbital moments that spin–orbit coupling brings. The real moments on neptunium, and their order, may be quite different, or they may vanish.", "r²SCAN puts the filled 5f levels of neptunium too high and the empty ones too low, so the real gap may be much wider than r²SCAN's.", "r²SCAN+rVV10 can choose the wrong magnetic order, or give one to a crystal that really has none."], "caution": "Some of these results are doubtful; see the notes after them.", "values": {"electron_mass_mₑ": 8.3, "electron_masses_by_direction_mₑ": {"along b": 4.7, "along c": 9.7, "along a": 22}, "electron_density_of_states_mass_mₑ": 7.6, "effective_density_of_conduction_states_at_300_K_per_cm3": 5.2e+20, "distance_to_the_next_conduction_band_of_its_spin_eV": 0.06, "hole_mass_mₑ": 0.74, "hole_masses_by_direction_mₑ": {"along c": 0.61, "along b": 0.69, "along a": 1.0}, "hole_density_of_states_mass_mₑ": 0.67, "effective_density_of_valence_states_at_300_K_per_cm3": 1.4e+19, "distance_to_the_next_valence_band_of_its_spin_eV": 0.3}, "structure": {"cell": {"a": 7.892, "b": 8.054, "c": 11.335}, "sites": [["Ag", "4e", 0, 0.25, 0.626], ["Bi", "4c", 0.25, 0.25, 0.25], ["Np", "4a", 0, 0, 0], ["S", "8h", 0, 0.0024, 0.2358], ["S", "8i", 0.2318, 0.25, 0.0025]], "relaxed_in": "r²SCAN+rVV10", "starting_structure": "a calculated one from the Alexandria database"}, "ground_state": {"method": "r²SCAN+rVV10", "program": "dft", "energy_above_hull_meV_per_atom": 20, "magnetic_order": "antiferromagnetic"}, "notes_on_the_results": {"notes": ["The gap of these bands, 0.69 eV, is well under HSE06's, 1.62, so their edges may be other states than the real ones, or have other shapes.", "The magnetic cell is twice as large as the crystal's primitive cell. That folds the bands, so the next band can be the same one, brought from another wavevector.", "The remaining notes are on the crystal's structure and ground state.", "The ground state's band edges weren't searched for again with spin–orbit coupling, so its gap with that may be too wide."]}, "run_times": {"this_property": ["r²SCAN+rVV10 single point with band energies, 8 runs (28 atoms, 64 k-points, spin-polarised): from 11 min (bands at 160 k-points) to 30 min (bands at 188 k-points) on 16 vCPUs, summing to 2.9 h.", "BoltzTraP2, band interpolation and Boltzmann transport (28 atoms, 16 bands, 435 irreducible k-points): 5 s on 4 vCPUs (Intel Xeon).", "Together these used 47 vCPU-hours."]}}